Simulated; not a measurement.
{"formula": "BaAu2Si2", "space_group": "I4/mmm", "property": "plasma frequency and Fermi velocity", "method": {"name": "r²SCAN", "program": "The DFT code and BoltzTraP2 26.3.1", "known_error": "In our tests on 28 metals, its plasma frequencies missed the measured ones by 13% in the median and were mostly too high, most of all in the magnets Fe and FeSn, at 1.7 and 2.6 times the measured."}, "notes": ["BoltzTraP2 interpolated the bands from 180 irreducible k-points. The sums over the Fermi surface are at 300 K, without spin–orbit coupling. The plasma frequency is Drude's, unscreened. All electrons are taken to have one mean free path λ, which isn't calculated. Correlations that make electrons heavier are left out."], "structure": {"cell": {"a": 4.571, "c": 10.194}, "sites": [["Ba", "2a", 0, 0, 0], ["Au", "4d", 0, 0.5, 0.25], ["Si", "4e", 0, 0, 0.3789]], "relaxed_in": "r²SCAN", "starting_structure": "a calculated one, made by putting other elements into a structure from the Materials Project or the Crystallography Open Database and relaxing it with the learned potential PET-OMat"}, "values": {"plasma_frequency_eV": 5.56, "rms_fermi_velocity_1e5_m_per_s": 8.35, "resistivity_times_mean_free_path_1e-16_ohm_m2": 13.6, "lowest_plasma_frequency_eV": 5.27, "highest_plasma_frequency_eV": 6.11, "resistivity_times_mean_free_path_along_best_axis_1e-16_ohm_m2": 11.6, "resistivity_times_mean_free_path_along_worst_axis_1e-16_ohm_m2": 14.9}, "ground_state": {"method": "r²SCAN", "program": "dft", "energy_above_hull_meV_per_atom": 59, "magnetic_order": "none"}, "notes_on_the_results": {"notes": ["The plasma frequency is 5.27 eV in the ab plane and 6.11 along c, with a root mean square of 5.56. On their own k-mesh, these sums have 0.36 states per eV and atom at the Fermi level.", "The resistivity times λ is 14.9 × 10⁻¹⁶ Ω m² in the ab plane and 11.6 along c, with a harmonic mean of 13.6."]}, "run_times": {"this_property": ["r²SCAN single point with band energies, 3 runs (5 atoms, 400 k-points): from 15 s (bands at 84 k-points) to 25 s (bands at 320 k-points) on 4 vCPUs (Intel Xeon), summing to 56 s.", "BoltzTraP2, band interpolation and Boltzmann transport, 2 runs (5 atoms, 3 bands): 8 s (84 irreducible k-points) and 9 s (180 irreducible k-points) on 4 vCPUs (AMD EPYC).", "Together these used 4.9 vCPU-minutes."]}}